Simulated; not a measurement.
{"formula": "La6BO6N3", "space_group": "Cmcm", "property": "orbital make-up of the electronic states", "method": {"name": "r²SCAN, with Löwdin's projections of the states", "program": "our DFT code", "known_error": "In our tests on 61 crystals, our DFT code and VASP agreed within 0.05 eV on a centre and 1 point on a share nine times in ten, but another choice of orbitals often changes a share by 10 to 60% of itself, and typically moves a centre by 0.1 eV, or by 0.3 for an early metal's d and 0.7 for a metal's p."}, "notes": ["Our DFT code projects the states on free atoms' orbitals, made orthogonal by Löwdin's method, and our own script averages over energy, so counts and shares are approximate.", "A shell's centre is the mean energy of the middle 80% of its filled states, over all its element's atoms, and its marks are the means around their 10% and 90% points. Its count includes its share of the bonds, so a formally empty shell has one too.", "What a shell has below the lowest energy that is counted, as in the 2s bands of N, O and F, is left out, so its count can be short.", "Energies are from the valence-band top, and states are counted down to −12 eV. A shell may have gaps between its marks, so its centre is a mean and needn't be a level. Weight in a distant band can pull a mark far out, and the centre too.", "The shares of the highest filled and the lowest empty state are means over any states that are degenerate with them. Those within 0.3 eV can differ, since a flatter band nearby can outweigh that state.", "The rest of the states lies in shells that aren't named, such as most elements' outer s, or in no orbital, as between the atoms. Most metals' empty p shells aren't projected on, so their neighbours' counts and shares take in part of that weight.", "The d shell of La is wide enough to take in part of the neighbours' states, so its weight in the filled states can be too high.", "The f shell of La is empty in the free atom, so its count is mixed in from other states, and its weight in the filled states depends much on the projection.", "r²SCAN puts the empty f levels of La too low, so their share of the lowest empty states can be too high.", "The remaining notes are on the crystal's structure and ground state.", "The gap in r²SCAN is typically 20 to 30% too narrow, by our tests."], "values": {"filled_shells": {"La 5d": {"electrons_per_atom": 1.2, "centre_eV": -2.74, "lower_mark_eV": -3.9, "upper_mark_eV": -1.0}, "La 4f": {"electrons_per_atom": 0.2, "centre_eV": -1.95, "lower_mark_eV": -3.3, "upper_mark_eV": -0.6}, "B 2p": {"electrons_per_atom": 1.2, "centre_eV": -3.49, "lower_mark_eV": -4.1, "upper_mark_eV": -2.3}, "O 2p": {"electrons_per_atom": 4.8, "centre_eV": -2.53, "lower_mark_eV": -3.5, "upper_mark_eV": -1.5}, "N 2p": {"electrons_per_atom": 4.0, "centre_eV": -1.94, "lower_mark_eV": -4.3, "upper_mark_eV": -0.5}}, "shares_within_0.3_eV_of_the_valence_band_top_percent": {"N 2p": 75, "La 5d": 13, "La 4f": 6, "O 2p": 3, "the rest": 3}, "shares_within_0.3_eV_of_the_conduction_band_bottom_percent": {"La 5d": 85, "La 4f": 6, "N 2p": 3, "O 2p": 3, "the rest": 2}, "shares_of_the_highest_filled_state_percent": {"N 2p": 76, "La 5d": 10, "La 4f": 7, "O 2p": 4, "the rest": 3}, "shares_of_the_lowest_empty_state_percent": {"La 5d": 87, "La 4f": 5, "N 2p": 3, "O 2p": 3, "the rest": 2}}, "structure": {"cell": {"a": 3.671, "b": 25.01, "c": 10.969}, "sites": [["La", "4c", 0, 0.0479, 0.25], ["La", "4c", 0, 0.8009, 0.25], ["La", "8f", 0, 0.1872, 0.0689], ["La", "8f", 0, 0.4322, 0.0659], ["B", "4c", 0, 0.6406, 0.25], ["O", "4a", 0, 0, 0], ["O", "4c", 0, 0.4873, 0.25], ["O", "8f", 0, 0.1235, 0.6069], ["O", "8f", 0, 0.2827, 0.0916], ["N", "4c", 0, 0.6993, 0.25], ["N", "8f", 0, 0.389, 0.6341]], "relaxed_in": "r²SCAN", "starting_structure": "a measured one from the Crystallography Open Database"}, "ground_state": {"method": "r²SCAN", "program": "our DFT code", "energy_above_hull_meV_per_atom": 0, "magnetic_order": "none"}, "run_times": {"this_property": ["Our DFT code, r²SCAN single point with density of states (32 atoms, 147 k-points, 1,125-point k-mesh for the density of states): 2.7 min on 16 vCPUs (AMD EPYC)."]}}